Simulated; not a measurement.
{"formula": "LiPuRuRh", "space_group": "F-43m", "property": "plasma frequency and Fermi velocity", "method": {"name": "r²SCAN", "program": "The DFT code and BoltzTraP2 26.3.1", "known_error": "In our tests on 28 metals, its plasma frequencies missed the measured ones by 13% in the median and were mostly too high, most of all in the magnets Fe and FeSn, at 1.7 and 2.6 times the measured."}, "notes": ["BoltzTraP2 interpolated the bands from 120 irreducible k-points. The sums over the Fermi surface are at 300 K, without spin–orbit coupling. The plasma frequency is Drude's, unscreened. All electrons are taken to have one mean free path λ, which isn't calculated. Correlations that make electrons heavier are left out.", "In reality an actinide's 5f bands are much changed by spin–orbit coupling and by correlation, which are left out, so these figures are only a rough guide wherever those bands reach the Fermi level.", "These are the figures of the magnetic order that is given, and can change much with that order.", "The remaining notes are on the crystal's structure and ground state.", "A partly filled 5f shell has several states in r²SCAN, and a calculation can end in one that is up to 0.1 eV per atom above the lowest, with another gap and another ranking of the magnetic orders. In our tests, r²SCAN's volumes for metals with moments on plutonium ran from 6% too small to 10% too large.", "The ground state's moments on plutonium are the spins alone, without the orbital moments that spin–orbit coupling brings. The real moments on plutonium, and their order, may be quite different, and in many such metals they vanish.", "DFT can miss strong correlation in the 5f bands of plutonium, so the real states at the Fermi level may be quite different.", "The magnetic orders were compared without spin–orbit coupling, which is strong on Ru, and can change which is lowest.", "r²SCAN can give a metal moments that are too large, or that the real one lacks, and can choose the wrong order."], "caution": "The crystal's structure or ground state is in some doubt; see the notes after the results.", "values": {"plasma_frequency_eV": 3.09, "rms_fermi_velocity_1e5_m_per_s": 2.59, "resistivity_times_mean_free_path_1e-16_ohm_m2": 14.2, "spin_polarisation_of_current_percent": 95}, "structure": {"cell": {"a": 6.308}, "sites": [["Li", "4a", 0, 0, 0], ["Pu", "4b", 0.5, 0.5, 0.5], ["Ru", "4c", 0.25, 0.25, 0.25], ["Rh", "4d", 0.75, 0.75, 0.75]], "relaxed_in": "r²SCAN", "starting_structure": "a calculated one from the Open Quantum Materials Database"}, "ground_state": {"method": "r²SCAN", "program": "dft", "energy_above_hull_meV_per_atom": 52, "magnetic_order": "ferrimagnetic"}, "notes_on_the_results": {"notes": ["The mean plasma frequency is 3.04 eV for the majority spin and 0.51 eV for the minority spin, which add in squares. In these sums the two spins have 0.83 and 0.03 states per eV and atom, with root-mean-square velocities of 2.59 and 2.48 × 10⁵ m/s. With one relaxation time, the current's spin polarisation is 95%, in favour of the majority spin.", "The remaining notes are on the crystal's structure and ground state.", "Spin–orbit coupling takes the ground state's density of states at the Fermi level from 0.86 to 1.15 per eV per atom. So large a change may come from a sharp peak, and is then unreliable."]}, "run_times": {"this_property": ["r²SCAN single point with band energies, 2 runs (4 atoms, 15×15×15 k-mesh, spin-polarised): 58 s (bands at 56 k-points) and 61 s (bands at 120 k-points) on 4 vCPUs (Intel Xeon).", "r²SCAN single point with band energies (4 atoms, 15×15×15 k-mesh, bands at 320 k-points, spin-polarised): 32 s on 16 vCPUs (Intel Xeon).", "BoltzTraP2, band interpolation and Boltzmann transport, 2 runs (4 atoms, 9 bands): 10 s (120 irreducible k-points) and 12 s (56 irreducible k-points) on 4 vCPUs (AMD EPYC).", "Together these used 18 vCPU-minutes."]}}